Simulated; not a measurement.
{"formula": "C10H19Br2N3", "space_group": "P2_1", "property": "effective masses", "method": {"name": "r²SCAN+rVV10 without spin–orbit coupling or phonons, as the bare bands' conductivity masses, averaged over each edge's carriers at 300 K", "program": "The DFT code and BoltzTraP2 26.3.1"}, "notes": ["A carrier's mass is the harmonic mean over directions.", "The distance to the next band is the least at one k-point, among the states within 0.1 eV of the edge.", "A density-of-states mass gives the effective density of states at 300 K, and can lie under the conductivity mass where a band isn't parabolic.", "Values are capped at 50 mₑ. A heavier mass is only rough, and the interpolation's noise can make it far too light.", "Coordinates of k are in the reciprocal axes of the conventional cell.", "The remaining notes are on the crystal's structure and ground state.", "In a crystal of molecules, the gap in r²SCAN+rVV10 was typically 35 to 45% narrower than by G₀W₀ in our tests."], "structure": {"cell": {"a": 5.82, "b": 12.429, "c": 9.55, "beta": 99.17}, "sites": [["C", "2a", 0.0091, 0, 0.0607], ["C", "2a", 0.0467, 0.1324, 0.2479], ["C", "2a", 0.0821, 0.5838, 0.8733], ["C", "2a", 0.2343, 0.9626, 0.1132], ["C", "2a", 0.2504, 0.6576, 0.2977], ["C", "2a", 0.3561, 0.0115, 0.2294], ["C", "2a", 0.3545, 0.1034, 0.5628], ["C", "2a", 0.4015, 0.1367, 0.826], ["C", "2a", 0.4093, 0.1432, 0.4208], ["C", "2a", 0.4854, 0.1672, 0.6879], ["H", "2a", 0.0527, 0.2607, 0.3873], ["H", "2a", 0.0931, 0.4621, 0.0311], ["H", "2a", 0.1929, 0.7469, 0.7373], ["H", "2a", 0.1693, 0.7054, 0.2071], ["H", "2a", 0.1676, 0.1099, 0.5645], ["H", "2a", 0.1831, 0.6877, 0.3907], ["H", "2a", 0.1925, 0.5742, 0.279], ["H", "2a", 0.254, 0.6158, 0.911], ["H", "2a", 0.212, 0.1393, 0.8149], ["H", "2a", 0.2694, 0.9429, 0.5205], ["H", "2a", 0.3151, 0.8988, 0.061], ["H", "2a", 0.3885, 0.2304, 0.4136], ["H", "2a", 0.4103, 0.6258, 0.5888], ["H", "2a", 0.4589, 0.0561, 0.862], ["H", "2a", 0.4282, 0.9561, 0.6799], ["H", "2a", 0.4357, 0.2511, 0.6644], ["H", "2a", 0.4689, 0.1936, 0.9096], ["H", "2a", 0.4387, 0.4653, 0.4606], ["H", "2a", 0.5318, 0.9883, 0.2748], ["N", "2a", 0.0444, 0.7118, 0.6845], ["N", "2a", 0.2645, 0.0942, 0.2969], ["N", "2a", 0.4081, 0.9855, 0.5762], ["Br", "2a", 0.1162, 0.4076, 0.5503], ["Br", "2a", 0.4636, 0.3276, 0.1531]], "relaxed_in": "r²SCAN+rVV10", "starting_structure": "a measured one from the Crystallography Open Database"}, "values": {"electron_mass_mₑ": 5.4, "electron_masses_by_direction_mₑ": {"along a": 2.0, "along b": 21, "normal to the ab plane": "over 50"}, "electron_density_of_states_mass_mₑ": 6.4, "effective_density_of_conduction_states_at_300_K_per_cm3": 4.1e+20, "conduction_bottom_at": "zone-boundary point k = (0.5, 0, 0)", "distance_to_the_next_conduction_band_eV": 0.0, "hole_mass_mₑ": 21, "hole_masses_by_direction_mₑ": {"along b": 11, "at 2° from c": 26, "at 2° from the normal to the bc plane": "over 50"}, "hole_density_of_states_mass_mₑ": 18, "effective_density_of_valence_states_at_300_K_per_cm3": 1.9e+21, "valence_top_at": "near k = (0.48, 0, −0.26)", "distance_to_the_next_valence_band_eV": 0.0}, "ground_state": {"method": "r²SCAN+rVV10", "program": "dft", "energy_above_hull_meV_per_atom": 118, "magnetic_order": "none"}, "notes_on_the_results": {"notes": ["Electrons, whose edge lies at the zone-boundary point k = (0.5, 0, 0): 2.01 mₑ along a, 21.3 along b and 130 normal to the ab plane, with a harmonic mean of 5.44. Their density-of-states mass, with all bands and valleys, is 6.41 mₑ. At the edge's own wavevector, the next band lies 0.06 eV higher. Among the states within 0.1 eV of the edge, that vertical distance falls to zero.", "The valence band comes within 0.02 eV of its top at the zone-boundary point k = (0.5, 0, 0) too.", "Holes, whose edge lies at a point near k = (0.48, 0, −0.26): 10.8 mₑ along b, 26.2 at 2° from c and 73 at 2° from the normal to the bc plane, with a harmonic mean of 20.8. Their band comes within 0.02 eV of that edge at the zone-boundary point k = (0.5, 0, 0), where the gap counts as direct. Their density-of-states mass, with all bands and valleys, is 18.1 mₑ. At the edge's own wavevector, the next band lies 0.10 eV lower. Among the states within 0.1 eV of the edge, that vertical distance falls to zero."], "on_the_method": {"known_error": "We have no test on crystals of molecules or on bands as narrow as its electrons' and holes', whose masses depend strongly on the functional, and whose real carriers often hop as small polarons."}}, "run_times": {"this_property": ["r²SCAN+rVV10 single point with band energies, 6 runs (68 atoms, 20 k-points): from 15 s (bands at 1 k-point) to 3.7 min (bands at 320 k-points) on 16 vCPUs, summing to 8.9 min.", "BoltzTraP2, band interpolation and Boltzmann transport (68 atoms, 10 bands, 303 irreducible k-points): 5 s on 4 vCPUs (AMD EPYC).", "Together these used 2.4 vCPU-hours."]}}